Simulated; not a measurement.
{"formula": "La2MgO4", "space_group": "I4/mmm", "property": "point defect", "of": {"defect": "O vacancy", "site": ["O", "4e", 0, 0, 0.1773]}, "method": {"name": "DD-RSH-CAM supercell at one k-point, with the atoms held where r²SCAN left them after a search in PBEsol, and corrected for its size", "program": "VASP 6.6.1, with our DFT code for the band gap and the permittivities, and pydefect 0.10.1 for the correction", "known_error": "Seven anion vacancies' levels were 0.2 eV from measured ones on average."}, "notes": ["In our tests on nine oxides of Zn, Cd or main-group metals, DD-RSH-CAM's gap was always wider than the measured one, by 0.7 eV on average. So this gap may be too wide, and levels may lie nearer one edge or both than is given.", "The remaining notes are on the crystal's structure and ground state.", "The gap in r²SCAN is typically 20 to 30% too narrow, by our tests."], "caution": "Some of these results are doubtful; see the notes after them.", "structure": {"cell": {"a": 3.892, "c": 12.539}, "sites": [["La", "4e", 0, 0, 0.363], ["Mg", "2a", 0, 0, 0], ["O", "4c", 0, 0.5, 0], ["O", "4e", 0, 0, 0.1773]], "relaxed_in": "r²SCAN", "starting_structure": "a calculated one from the Alexandria database"}, "values": {"host_band_gap_eV": 4.81, "stable_charges": null, "transition_levels": [{"charges": "+2/+1", "above_valence_band_eV": null, "below_conduction_band_eV": null}, {"charges": "+1/0", "above_valence_band_eV": null, "below_conduction_band_eV": null}]}, "ground_state": {"method": "r²SCAN", "program": "our DFT code", "energy_above_hull_meV_per_atom": 42, "magnetic_order": "none"}, "notes_on_the_results": {"notes": ["The perfect crystal gains by a distortion that a defect or a carrier set off in another calculation, so it is probably unstable at 0 K, and these numbers are for the undistorted form.", "Charges from +2 to 0 were calculated, in a supercell of 63 atoms whose images lie 10.4 Å apart. There, at one mean-value k-point, away from Γ, VASP relaxed eight defect structures with PBEsol, and then, with r²SCAN, the best at each charge that the defect held. A relaxation stops, often at its first step in the second functional, once it is predicted to gain under 4 meV more in the first or 8 meV in the second, and that gain is counted. One that runs out of steps may have up to 50 meV left. The size correction (after Kumagai and Oba) uses a static permittivity of 33 to 52 by axis. Of two sites it is on the one that is lowest at a charge of +2, by 0.45 eV in PBEsol. Its other charges were started only there, and on another site its levels may differ.", "VASP then ran DD-RSH-CAM on three of the defect's structures and on the perfect cell, with the atoms held. Those are the states that were stable in r²SCAN or might become so, and the hybrid hasn't tested any other charge. The valence-band top is the perfect cell's highest level, moved by r²SCAN's step from its k-point to the true top, and the gap of 4.8 eV is DD-RSH-CAM's by our DFT code. DD-RSH-CAM's share of exact exchange falls from 100% at short range to 22% at long range, which is the inverse of the crystal's electronic permittivity, and is half way between at 0.3 Å.", "The study in r²SCAN has these doubts. At a charge of +1 the electron settles on La, whose empty 4f levels r²SCAN puts too low, so that charge's energy and levels aren't settled. Whether a charge more negative than +1 is stable isn't known, since that turns on an energy that this method can't give. The hybrid ran only on its structures, so a level beside a charge of +1 isn't settled here either.", "A carrier that is widely spread in r²SCAN isn't shown to be localised in the hybrid. In so small a cell its exchange with itself and the size correction then make its level too deep, so that isn't settled.", "As the Fermi level rises through the gap, the defect's charge seems to go from +2 to +1, then 0. (+2/+1) isn't settled, and came out 3.83 eV above the valence-band top and 0.98 eV below the conduction-band bottom. (+1/0) isn't settled, and came out 4.60 eV above the valence-band top and 0.21 eV below the conduction-band bottom. No negative state was found to be stable in the gap.", "Counting from the valence-band top, the study from r²SCAN's energies, in HSE06's gap of 3.8 eV, has (+2/+1) at 3.17 eV; (+1/0) not settled. That puts (+2/+1) 0.65 eV below HSE06's conduction-band bottom. Not all of that study's levels are settled.", "At a charge of +2, its nearest Mg (at first 2.22 Å away) moves about 0.05 Å outwards, and its nearest La (at first 2.33 Å away) moves about 0.1 Å outwards. At a charge of +1, with one unpaired electron and 33% of the atoms' spin on one La, its nearest Mg (at first 2.22 Å away) moves about 0.05 Å outwards, and its nearest La (at first 2.33 Å away) moves about 0.1 Å outwards. At a charge of 0, its nearest Mg (at first 2.22 Å away) moves about 0.05 Å inwards, and its nearest La (at first 2.33 Å away) moves about 0.05 Å outwards.", "Much of the conduction-band bottom lies on La, whose 4f levels r²SCAN misplaces, so the defect's levels are less sure than usual. No run was made at a negative charge, since the search stops where PBEsol shows no level of the defect's own for more electrons, so such a state isn't ruled out.", "The remaining notes are on the crystal's structure and ground state.", "Another structure of this formula, one from the Materials Project in space group Cmce, lies 7 meV per atom below the crystal."]}, "run_times": {"this_property": ["Our DFT code, r²SCAN DFPT permittivity and Born charges with their ground state (7 atoms, 147 k-points, further k-points of its own for the field's response): 14 s on 4 vCPUs (AMD EPYC).", "Our DFT code, RPA@r²SCAN dielectric matrix at one q-point with its ground state (7 atoms, 9 k-points, 852 empty bands, 150 eV screening cutoff): 13 s on 4 vCPUs (AMD EPYC).", "Our DFT code, DD-RSH-CAM single point (7 atoms, 147 k-points): 12 min on 16 vCPUs (AMD EPYC).", "Our DFT code, DD-RSH-CAM's screened stand-in single point with band energies (7 atoms, 147 k-points, bands at 3 k-points): 14 min on 16 vCPUs (AMD EPYC).", "Our DFT code, r²SCAN single point (7 atoms, 100 k-points): 4 s on 4 vCPUs (AMD EPYC).", "Our DFT code, HSE06 single point with band energies (7 atoms, 147 k-points, bands at 3 k-points): 16 min on 16 vCPUs (AMD EPYC).", "Our DFT code, r²SCAN single point with band energies (7 atoms, 243 k-points, bands at 4 k-points): 8 s on 4 vCPUs (AMD EPYC).", "Our DFT code, r²SCAN DFPT Γ-point phonons, permittivity and Born charges with their ground state (7 atoms, 147 k-points, further k-points of its own for the field's response): 31 s on 4 vCPUs (AMD EPYC).", "pydefect, finite-size charge corrections, 9 runs: 2 to 3 s each on 4 vCPUs (AMD EPYC), summing to 23 s.", "Its runs, timed or not, include those on the perfect crystal, and the semilocal search for the defect's structures."]}}